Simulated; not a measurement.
{"formula": "RuSe2", "space_group": "Pa-3", "property": "the band gap in LAK, TASK, mTASK or HLE17, semilocal stand-ins for a hybrid", "method": {"name": "a meta-GGA made for gaps, starting from the crystal as relaxed in r²SCAN", "program": "VASP 6.6.1", "settings": {"functional": "mTASK"}, "run_in": "mTASK", "in_general": "Each meta-GGA is self-consistent on the ground state's structure and magnetic order, without spin–orbit coupling. In our tests against measured gaps, mean errors for s–p semiconductors and wide-gap insulators were: TASK +0.1 and −0.5 eV, mTASK +0.4 and +0.5, LAK −0.2 and −2.4, HLE17 −0.3 and −1.7, and r²SCAN −0.6 and −2.5. All were low for oxides with empty d shells, and TASK averaged −0.7 in oxides and fluorides. VASP gives the levels, and our own scripts find the band edges. Any check in GPAW calls Libxc through a wrapper of our own for LAK and HLE17, and makes some of its PAW files afresh."}, "values": {"band_gap_in_mTASK_in_eV": 0.7, "excess_of_the_least_direct_gap_over_the_band_gap_in_mTASK_in_eV": 0.29}, "structure": {"cell": {"a": 5.971}, "sites": [["Ru", "4a", 0, 0, 0], ["Se", "8c", 0.3803, 0.3803, 0.3803]], "relaxed_in": "r²SCAN", "starting_structure": "a measured one from the Crystallography Open Database"}, "notes_on_the_results": {"notes": ["Band gap in mTASK, by VASP, on the structure that r²SCAN gave: 0.70 eV, indirect, from a point near k = (0.41, 0, 0) to Γ. The least direct gap is 0.99 eV, at Γ. Here k is in the reciprocal axes of the conventional cell.", "Band gap in r²SCAN itself, by our DFT code in the ground state: 0.50 eV, indirect, from a point near k = (0.41, 0, 0) to Γ."]}, "run_times": {"this_calculation": ["VASP, mTASK ground state and band-edge search (12 atoms, 5×5×5 k-mesh): 3.5 min on 16 vCPUs (AMD EPYC)."]}}